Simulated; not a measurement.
{"formula": "LiSr3TaO6", "space_group": "R-3c", "property": "Seebeck coefficient against doping and temperature", "of": {"carriers": "holes"}, "method": {"name": "Boltzmann equation at a constant relaxation time, on r²SCAN's bands with spin–orbit coupling", "program": "The DFT code and BoltzTraP2 26.3.1", "known_error": "In our only tests with gaps over 1 eV in r²SCAN, on three oxides and TiCoSb, whose gaps reach 2.2 eV, it fell short of all 14 measured coefficients, typically by a third."}, "notes": ["BoltzTraP2 interpolated the bands from 108 k-points that symmetry leaves distinct, and misses further points near the edges by about 1 meV.", "Each mass is that of one parabolic band with as many holes and the same conductivity or Seebeck coefficient.", "The values without an axis are for grains of all orientations side by side.", "While one sign of carrier conducts, the coefficient depends on how the relaxation time changes with energy, and not on its length. The second set of values has scattering in proportion to the density of states, which in doped crystals missed measurements by more, nearly always falling short, and sometimes had the wrong sign.", "Doping only moves the Fermi level in the static crystal's bands, which is crude at 10²¹ per cm³. Phonon drag and polarons are left out, and whether the crystal can be so doped or so heated isn't calculated.", "The remaining notes are on the crystal's structure and ground state.", "In a wide-gap oxide of Ti, V, Nb, Ta, Mo or W, the gap in r²SCAN is typically 0 to 15% below the measured edge of absorption, by our tests."], "caution": "Some of these results are doubtful; see the notes after them.", "structure": {"cell": {"a": 9.81, "c": 11.176}, "sites": [["Li", "6a", 0, 0, 0.25], ["Sr", "18e", 0.3521, 0, 0.25], ["Ta", "6b", 0, 0, 0], ["O", "36f", 0.0246, 0.1761, 0.3957]], "relaxed_in": "r²SCAN", "starting_structure": "a calculated one from the Materials Project"}, "values": {"net_doping_per_cm3": [1e+18, 1e+19, 1e+20, 1e+21], "seebeck_coefficient_microvolt_per_K": {"300 K": [729, 531, 334, 148], "600 K": [807, 608, 410, 216], "900 K": [850, 652, 453, 257]}, "seebeck_coefficient_with_scattering_by_density_of_states_microvolt_per_K": {"300 K": [674, 476, 280, 97], "600 K": [759, 561, 363, 170], "900 K": [809, 611, 412, 217]}, "seebeck_coefficient_by_axis_microvolt_per_K": {"a": {"300 K": [730, 532, 335, 153], "600 K": [815, 616, 419, 225], "900 K": [857, 659, 461, 264]}, "c": {"300 K": [728, 530, 332, 143], "600 K": [798, 600, 402, 206], "900 K": [841, 643, 445, 248]}}, "conductivity_over_relaxation_time_1e18_per_ohm_m_s": {"300 K": [0.0078, 0.077, 0.76, 6.7], "600 K": [0.005, 0.05, 0.5, 4.5], "900 K": [0.0036, 0.036, 0.35, 3.3]}, "conductivity_over_relaxation_time_by_axis_1e18_per_ohm_m_s": {"a": {"300 K": [0.0057, 0.057, 0.56, 4.9], "600 K": [0.0038, 0.038, 0.38, 3.5], "900 K": [0.0028, 0.028, 0.28, 2.7]}, "c": {"300 K": [0.012, 0.12, 1.2, 10], "600 K": [0.0073, 0.073, 0.73, 6.6], "900 K": [0.005, 0.05, 0.5, 4.7]}}, "fermi_level_below_the_valence_band_top_eV": {"300 K": [-0.16, -0.1, -0.04, 0.03], "600 K": [-0.38, -0.27, -0.15, -0.02], "900 K": [-0.63, -0.45, -0.27, -0.09]}, "conductivity_mass_in_electron_masses": {"300 K": [3.6, 3.6, 3.7, 4.2], "600 K": [5.6, 5.6, 5.7, 6.2], "900 K": [7.9, 7.9, 7.9, 8.4]}, "seebeck_mass_in_electron_masses": {"300 K": [6.2, 6.2, 6.2, 6.0], "600 K": [5.7, 5.7, 5.6, 5.5], "900 K": [5.3, 5.3, 5.3, 5.1]}, "highest_power_factor_over_relaxation_time_1e10_W_per_m_K2_s": {"300 K": 15, "600 K": 21, "900 K": 22}, "doping_at_that_power_factor_per_cm3": {"300 K": 7e+20, "600 K": 1e+21, "900 K": 1e+21}, "seebeck_coefficient_at_that_power_factor_microvolt_per_K": {"300 K": 170, "600 K": 216, "900 K": 257}, "gap_of_these_bands_eV": 4.34}, "ground_state": {"method": "r²SCAN", "program": "dft", "energy_above_hull_meV_per_atom": 0, "magnetic_order": "none"}, "notes_on_the_results": {"notes": ["The bands have a gap of 4.34 eV, against a gap of 4.35 eV without spin–orbit coupling.", "Within 0.3 eV of their top, the valence bands have maxima at the zone-boundary point k = (0.5, 0.5, 0) (3 valleys), at the zone-boundary point k = (0, 1, 0.5) (one valley, 0.07 eV lower), at a point near k = (0, 0.02, 1.03) (2 valleys, 0.09 eV lower), at a point near k = (0, 0, 1.2) (2 valleys, 0.15 eV lower) and further off at other points. Here k is in the reciprocal axes of the conventional cell. Valleys with a barrier of under 15 meV between them count as one.", "The highest power factor is sought among the dopings of 10¹⁷ to 10²¹ per cm³ that give the coefficient the carriers' own sign, and leave the Fermi level within 0.5 eV of the gap. At 600 and 900 K it is still rising at one of those limits."]}, "run_times": {"this_property": ["r²SCAN+SOC single point with band energies, 3 runs (22 atoms, 32 k-points): from 20 s (bands at 14 k-points) to 96 s (bands at 99 k-points) on 16 vCPUs (Intel Xeon), summing to 2.5 min.", "BoltzTraP2, band interpolation and Boltzmann transport (22 atoms, 22 bands, 108 irreducible k-points): 4 s on 4 vCPUs (AMD EPYC).", "BoltzTraP2, band interpolation and search for valleys (22 atoms, 22 bands, 108 irreducible k-points): 2 s on 4 vCPUs (AMD EPYC).", "Together these used 40 vCPU-minutes."]}}